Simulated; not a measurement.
{"formula": "Ba3Au2", "space_group": "R-3m", "property": "Bader charges", "method": {"name": "r²SCAN+rVV10, with Bader's analysis of the density", "program": "our DFT code", "known_error": "In our tests on over 100 crystals, our DFT code's and VASP's mean charges of an element differed by 0.01 e in the median, and by about 0.3 e at most, in perchlorates, where our DFT code's match a calculation with all the electrons."}, "notes": ["Sites are numbered by element in the order of the structure's list, and are given only where an element's atoms differ by 0.05 e or more.", "A Bader charge is not an oxidation state: in a salt it's usually smaller, and in an alloy it also counts how the atoms share the space.", "Our own script averages the atoms' charges, and gives any maximum of the density on a bond between two like atoms of a non-metal or metalloid to those atoms.", "Electrons between the atoms, as in an electride, count as an atom's unless the density has a maximum there.", "The values leave out spin–orbit coupling."], "caution": "The crystal's structure or ground state is in some doubt; see the notes after the results.", "structure": {"cell": {"a": 4.672, "c": 34.19}, "sites": [["Ba", "3a", 0, 0, 0], ["Ba", "6c", 0, 0, 0.2246], ["Au", "6c", 0, 0, 0.3901]], "relaxed_in": "r²SCAN+rVV10", "starting_structure": "a calculated one from the Alexandria database"}, "values": {"mean_charges_e": {"Ba": 0.95, "Au": -1.42}, "charges_of_unlike_sites_e": {"Ba1": 1.25, "Ba2": 0.79}, "mean_basin_volumes_Å3": {"Ba": 42.0, "Au": 44.7}}, "ground_state": {"method": "r²SCAN+rVV10", "program": "our DFT code", "energy_above_hull_meV_per_atom": 42, "magnetic_order": "none"}, "notes_on_the_results": {"notes": ["The remaining notes are on the crystal's structure and ground state.", "The crystal lies 42 meV per atom above another structure of this formula, one from the Materials Project in space group R-3."]}, "run_times": {"this_property": ["Our DFT code, r²SCAN+rVV10 single point with Bader charges (5 atoms, 512 k-points): 30 s on 4 vCPUs (Intel Xeon)."]}}